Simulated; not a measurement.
{"formula": "ThN", "space_group": "Fm-3m", "property": "relaxed structure and ground state", "method": {"name": "r²SCAN-L", "program": "VASP 6.6.1", "in_general": "The crystal is relaxed with density functional theory in VASP, a plane-wave PAW code, using r²SCAN-L, a meta-GGA functional that takes the density's Laplacian in place of the orbitals' kinetic energy, with spin. DFT starts from a learned potential's guess (PET-MAD or PET-OMat) where that lies near the starting structure, and from the starting structure too where the guess goes far. A few collinear magnetic orders are tried wherever a moment survives, and the relaxation keeps the starting symmetry unless such an order lowers it. All this is at 0 K, for perfectly ordered crystals, without zero-point energy, spin–orbit coupling, a Hubbard U or long-range dispersion forces. VASP gives the energies, forces and stresses, and our own optimiser moves the atoms and the cell, with the stress corrected for the finite cutoff. With moments it converges badly in VASP at these settings. In our tests on 16 small magnets a tenth of its runs failed, and only four crystals had a result after four or more hours on 16 CPUs. Four elements that it doesn't take here converged in it to energies that seem too low by over 0.1 eV per atom, and a compound could do the same.", "caveats": ["In our tests this functional took one or more elements, which it isn't run on, to energies that seem too low by over 0.1 eV per atom. A compound could do the same."]}, "notes": ["Thorium has no stable isotope, so this crystal is radioactive."], "structure": {"cell": {"a": 5.174}, "sites": [["Th", "4a", 0, 0, 0], ["N", "4b", 0.5, 0.5, 0.5]], "relaxed_in": "r²SCAN-L", "starting_structure": "a measured one from the Crystallography Open Database", "before_relaxation": {"space_group": "Fm-3m", "cell": {"a": 5.15}, "sites": [["Th", "4a", 0, 0, 0], ["N", "4b", 0.5, 0.5, 0.5]]}}, "values": {"volume_Å3_per_atom": 17.32, "density_g_per_cm3": 11.8, "formation_energy_eV_per_atom": -1.703, "band_gap_eV": 0.0, "magnetic_order": "none"}, "measured": ["Measured at an unlisted temperature: a = 5.150 Å (Holleck and Smailos, Journal of Nuclear Materials 91, 237, 1980; COD 1538279). The relaxed volume is 1.4% larger."], "notes_on_the_results": {"notes": ["Relaxed ThN: space group Fm-3m, 2 atoms in the primitive cell, 17.32 Å³ per atom, 11.80 g/cm³", "Neighbours: Th has 6 N at 2.59 Å and 12 Th at 3.66 Å [ThN₆ octahedron]. N has 6 Th at 2.59 Å.", "Formation energy: −1.703 eV per atom, from fcc Th (space group Fm-3m) and N₂ molecules.", "Magnetism: no moments. Weak ones appear on a coarse mesh of k-points, but not on the finest.", "Band gap (r²SCAN-L): none, so it is a metal. The density of states at the Fermi level, averaged over about 0.1 eV, is 0.55 per eV per atom."]}, "run_times": {"this_calculation": ["VASP, r²SCAN-L single point, 3 runs (2 atoms, light settings): from 30 s (11×11×11 k-mesh) to 62 s (11×11×11 k-mesh, spin-polarised) on 4 vCPUs (AMD EPYC), summing to 2.5 min.", "The learned potential PET-OMat, finite-difference Hessian to precondition DFT's relaxation, 4 runs (2 atoms): 8 to 14 s each on 4 vCPUs (Intel Xeon), summing to 44 s.", "VASP, r²SCAN-L relaxation, 3 runs (2 atoms, 3 steps): from 6.5 min to 12 min (both of those: 11×11×11 k-mesh, spin-polarised) on 4 vCPUs (AMD EPYC), summing to 27 min.", "VASP, r²SCAN-L relaxation (2 atoms, 15×15×15 k-mesh, spin-polarised, 3 steps): 4.1 min on 16 vCPUs (Intel Xeon).", "VASP, r²SCAN-L single point with band energies (2 atoms, 11×11×11 k-mesh, bands at 108 k-points): 1.9 min on 4 vCPUs (AMD EPYC).", "Together these used 3.2 vCPU-hours."]}}